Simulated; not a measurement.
{"formula": "SrPtCuGe2", "space_group": "I-4m2", "property": "relaxed structure and formation energy", "method": {"name": "r²SCAN", "program": "our DFT code", "known_error": "On alloys and other crystals with few anions or none in our tests, it missed measured formation enthalpies by 0.05 eV per atom and volumes by 1.5% on average. Its competing phases and elements may have used any of our builds. Put on one zero, their energies agreed within 0.13 meV per atom in nine of ten, but about one magnetic run in fifty ended in another state."}, "notes": ["A learned potential took the relaxation's first steps, and DFT finished it. No distortion of lower symmetry was looked for, except any that an order of spins or orbitals brings, so the crystal may be unstable against one.", "The values with spin–orbit coupling rest on a further run, with no atom moved. All the others leave it out. In our tests on six compounds, our DFT code and VASP differed by 0.01 eV per atom on average in the coupling's effect on the formation energy.", "The hull is built from a list of measured and predicted phases of these elements, in the same method. Most of those were relaxed by a learned potential and then loosely by DFT, which in a few left the potential's cell as it was.", "In our tests the cohesive energies of 22 transition metals missed by 0.4 eV per atom on average, and a compound carries its elements' errors in proportion.", "The states at the Fermi level are averaged over about 0.1 eV.", "The formation energy is relative to fcc Sr (ferromagnetic in r²SCAN, unlike the real metal; the moments lower that metal by about 8 meV per Sr atom), fcc Pt, fcc Cu and diamond Ge.", "Our list of phases has no other structure of this formula, so none was compared."], "structure": {"cell": {"a": 4.322, "c": 10.316}, "sites": [["Sr", "2a", 0, 0, 0], ["Pt", "2c", 0, 0.5, 0.25], ["Cu", "2d", 0, 0.5, 0.75], ["Ge", "4e", 0, 0, 0.3714]], "relaxed_in": "r²SCAN", "before_relaxation": {"source": "a calculated one from the Alexandria database", "space_group": "I-4m2", "cell": {"a": 4.368, "c": 10.409}, "sites": [["Sr", "2a", 0, 0, 0], ["Pt", "2c", 0, 0.5, 0.25], ["Cu", "2d", 0, 0.5, 0.75], ["Ge", "4e", 0, 0, 0.3714]]}}, "values": {"formation_energy_eV_per_atom": -0.6, "energy_above_hull_meV_per_atom": 33, "cohesive_energy_eV_per_atom": 4.43, "band_gap_eV": 0.0, "states_at_fermi_level_per_eV_per_atom": 0.45, "unenhanced_sommerfeld_coefficient_mJ_per_K2_per_mol_of_atoms": 1.07, "density_g_per_cm3": 8.47, "volume_Å3_per_atom": 19.27, "magnetic_order": "none", "formation_energy_with_spin_orbit_eV_per_atom": -0.589, "band_gap_with_spin_orbit_eV": 0.0, "states_at_fermi_level_with_spin_orbit_per_eV_per_atom": 0.46, "dimensions_of_bonding": 3, "is_polar": false, "nearest_neighbours_Å": {"Cu–Ge": 2.5, "Pt–Ge": 2.5, "Sr–Ge": 3.33}, "neighbours": {"Sr": "8 Ge at 3.33 Å, 4 Pt at 3.36 Å and 4 Cu at 3.36 Å [2 more Ge at 3.83 Å]", "Pt": "4 Ge at 2.50 Å, 4 Cu at 3.06 Å and 4 Sr at 3.36 Å", "Cu": "4 Ge at 2.50 Å, 4 Pt at 3.06 Å and 4 Sr at 3.36 Å", "Ge": "2 Pt at 2.50 Å, 2 Cu at 2.50 Å, 1 Ge at 2.65 Å and 4 Sr at 3.33 Å [1 more Sr at 3.83 Å]"}, "lowest_mixture_of_other_formulas": [{"formula": "SrPtGe2", "space_group": "Cmcm", "share_of_atoms": 0.8, "formation_energy_eV_per_atom": -0.79, "structure_is_by_analogy": true}, {"formula": "Cu", "share_of_atoms": 0.2}], "energy_above_that_mixture_meV_per_atom": 33}, "notes_on_the_results": {"notes": ["No lower state came from starting with parallel or opposed spins."]}, "run_times": {"relaxation_and_ground_state": ["The learned potential PET-MAD, first guess at the structure, which DFT may not use (5 atoms): 12 s on 4 vCPUs (AMD EPYC).", "Our DFT code, r²SCAN single point, 11 runs: from 7 s (5 atoms, 432 k-points, light settings) to 41 s (10 atoms, 216 k-points, spin-polarised, light settings) on 4 vCPUs (AMD EPYC), summing to 2.5 min.", "Our DFT code, r²SCAN single point (10 atoms, 256 k-points, spin-polarised, light settings): 21 s on 16 vCPUs (AMD EPYC).", "Our DFT code, r²SCAN relaxation, 2 runs (5 atoms, 5 steps): 16 s (400 k-points) and 20 s (864 k-points) on 4 vCPUs (AMD EPYC).", "Our DFT code, r²SCAN single point with band energies (5 atoms, 512 k-points, bands at 199 k-points): 28 s on 4 vCPUs (AMD EPYC).", "Our DFT code, r²SCAN single point with density of states (5 atoms, 243 k-points, 1,944-point k-mesh for the density of states): 20 s on 4 vCPUs (AMD EPYC).", "Our DFT code, r²SCAN+SOC single point with density of states (5 atoms, 243 k-points, 1,944-point k-mesh for the density of states): 19 s on 16 vCPUs (AMD EPYC).", "Together these used 27 vCPU-minutes."]}}